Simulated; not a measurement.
{"formula": "Rb2NaEuBr6", "space_group": "Fm-3m", "property": "relaxed structure and formation energy", "method": {"name": "r²SCAN+rVV10", "program": "dft"}, "notes": ["A learned potential took the relaxation's first steps, and DFT finished it. No distortion of lower symmetry was looked for, except any that an order of spins or orbitals brings, so the crystal may be unstable against one.", "The hull is built from a list of measured and predicted phases of these elements, in the same method. Most of those were relaxed by a learned potential and then loosely by DFT, which in a few left the potential's cell as it was.", "Our list of phases has no other structure of this formula, so none was compared.", "r²SCAN puts Eu's filled 4f levels too high, which narrows the gap of a compound of divalent Eu or closes it, and its volume can be 5% too small. It also binds trivalent Eu too weakly, by about 0.6 eV for each Eu atom beyond its usual error, in our test against measurement.", "Its gap is called direct or indirect in the zone of the magnetic cell, which is twice as large as the crystal's primitive cell and folds its bands.", "Beside the open 4f shell of trivalent Ce, Eu or Yb, the gap in r²SCAN+rVV10 usually opens at the 4f levels, and was 4 to 8 times too narrow in our tests on five oxides.", "r²SCAN+rVV10 can choose the wrong magnetic order, or give one to a crystal that really has none."], "caution": "Some of these results are doubtful; see the notes after them.", "structure": {"cell": {"a": 11.236}, "sites": [["Rb", "8c", 0.25, 0.25, 0.25], ["Na", "4a", 0, 0, 0], ["Eu", "4b", 0.5, 0.5, 0.5], ["Br", "24e", 0.2497, 0, 0]], "relaxed_in": "r²SCAN+rVV10", "before_relaxation": {"source": "a calculated one from the Alexandria database", "space_group": "Fm-3m", "cell": {"a": 11.525}, "sites": [["Rb", "8c", 0.25, 0.25, 0.25], ["Na", "4a", 0, 0, 0], ["Eu", "4b", 0.5, 0.5, 0.5], ["Br", "24e", 0.251, 0, 0]]}}, "values": {"formation_energy_eV_per_atom": -1.887, "energy_above_hull_meV_per_atom": 55, "cohesive_energy_eV_per_atom": 3.29, "band_gap_eV": 0.23, "gap_is_direct": false, "least_direct_gap_eV": 0.28, "density_g_per_cm3": 3.86, "volume_Å3_per_atom": 35.46, "magnetic_order": "antiferromagnetic", "kind_of_order_is_decided_in_this_method": false, "net_moment_μB_per_formula_unit": 0.0, "dimensions_of_bonding": 3, "is_polar": false, "nearest_neighbours_Å": {"Eu–Br": 2.81, "Na–Br": 2.81, "Rb–Br": 3.97}, "neighbours": {"Rb": "12 Br at 3.97 Å [RbBr₁₂ cuboctahedron]", "Na": "6 Br at 2.81 Å [NaBr₆ octahedron]", "Eu": "6 Br at 2.81 Å [EuBr₆ octahedron]", "Br": "1 Na at 2.81 Å, 1 Eu at 2.81 Å and 4 Rb at 3.97 Å"}, "lowest_mixture_of_other_formulas": [{"formula": "Rb2EuBr5", "space_group": "Pnma", "share_of_atoms": 0.8, "formation_energy_eV_per_atom": -1.977, "structure_is_by_analogy": true}, {"formula": "NaBr", "space_group": "Fm-3m", "share_of_atoms": 0.2, "formation_energy_eV_per_atom": -1.8, "structure_is_from": "the Materials Project"}], "energy_above_that_mixture_meV_per_atom": 55}, "notes_on_the_results": {"notes": ["Through its 6 Br, Na shares corners with 6 Eu. Through its 6 Br, Eu shares corners with 6 Na. That count leaves out Rb.", "The formation energy is relative to bcc Rb, bcc Na, distorted bcc Eu (antiferromagnetic in r²SCAN+rVV10) and solid Br₂.", "The relaxed crystal is itself among the listed phases, one built by analogy with a form of Rb₂NaYBr₆.", "Its Eu has a moment of about 6 μB, which marks it as trivalent, or nearly so. The real trivalent ion has no moment in its ground state, since its orbital moment, which is left out here, cancels its spin. r²SCAN+rVV10 also puts its one empty majority-spin 4f level at or just above the Fermi level, which closes any real gap or makes it far too narrow.", "The magnetic order is undecided, since the lowest states are too close to rank with confidence. The spins lie 7.9 Å or more apart and hardly couple, so they would be paramagnetic at all but the lowest temperatures.", "A distortion to a lower symmetry strains the crystal by up to 1.8% and shifts atoms by up to 0.04 Å, which is averaged out in the structure that is given."], "on_the_method": {"known_error": "On compounds with a large volume per atom in our tests, it missed measured formation enthalpies by 0.06 eV per atom and volumes by 1.7% on average. Its competing phases and elements may have used any of our builds. Put on one zero, their energies agreed within 0.13 meV per atom in nine of ten, but about one magnetic run in fifty ended in another state."}}, "run_times": {"relaxation_and_ground_state": ["The learned potential PET-OMat, first guess at the structure, which DFT may not use (10 atoms): 8 s on 4 vCPUs (AMD EPYC).", "r²SCAN+rVV10 single point, 8 runs (10 atoms, spin-polarised): from 12 s to 21 s (both of those: 4×4×4 k-mesh, light settings) on 4 vCPUs (AMD EPYC), summing to 2.2 min.", "r²SCAN+rVV10 single point, 2 runs (20 atoms, spin-polarised, light settings): 16 s (64 k-points) and 24 s (54 k-points) on 16 vCPUs (Intel Xeon).", "r²SCAN+rVV10 relaxation, 4 runs (spin-polarised): from 40 s (10 atoms, 7×7×7 k-mesh, 2 steps) to 2.9 min (20 atoms, 64 k-points, 12 steps) on 16 vCPUs, summing to 6.8 min.", "r²SCAN+rVV10 single point, 4 runs (10 atoms, spin-polarised, light settings): from 7 s (4×4×4 k-mesh) to 7 s (96 k-points) on 4 vCPUs (AMD EPYC), summing to 28 s.", "r²SCAN+rVV10 single point, 3 runs (20 atoms, spin-polarised): from 9 s (48 k-points, light settings) to 60 s (64 k-points) on 16 vCPUs, summing to 79 s.", "r²SCAN+rVV10 relaxation, 2 runs (10 atoms, spin-polarised): 9 s (5×5×5 k-mesh, 2 steps) and 10 s (4×4×4 k-mesh, 7 steps) on 16 vCPUs.", "r²SCAN+rVV10 single point with band energies, 2 runs (20 atoms, 64 k-points, spin-polarised): 17 s (bands at 32 k-points) and 26 s (bands at 78 k-points) on 16 vCPUs (AMD EPYC).", "Together these used 2.8 vCPU-hours."]}}